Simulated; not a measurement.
{"formula": "Co3Pt2Ga8", "space_group": "Cmmm", "property": "plasma frequency and Fermi velocity", "method": {"name": "r²SCAN", "program": "The DFT code and BoltzTraP2 26.3.1", "known_error": "In our tests on 28 metals, its plasma frequencies missed the measured ones by 13% in the median and were mostly too high, most of all in the magnets Fe and FeSn, at 1.7 and 2.6 times the measured."}, "notes": ["BoltzTraP2 interpolated the bands from 3372 irreducible k-points. The sums over the Fermi surface are at 300 K, without spin–orbit coupling. The plasma frequency is Drude's, unscreened. All electrons are taken to have one mean free path λ, which isn't calculated. Correlations that make electrons heavier are left out.", "These are the figures of the magnetic order that is given, and can change much with that order.", "The remaining notes are on the crystal's structure and ground state.", "r²SCAN puts the magnetic metals Cr, Fe and Co too low in energy beside many of their compounds, so one that has been made can seem unstable, most of all where that element is among its competing phases."], "caution": "The crystal's structure or ground state is in some doubt; see the notes after the results.", "values": {"plasma_frequency_eV": 4.15, "rms_fermi_velocity_1e5_m_per_s": 5.82, "resistivity_times_mean_free_path_1e-16_ohm_m2": 18.0, "lowest_plasma_frequency_eV": 3.39, "highest_plasma_frequency_eV": 5.33, "resistivity_times_mean_free_path_along_best_axis_1e-16_ohm_m2": 11.7, "resistivity_times_mean_free_path_along_worst_axis_1e-16_ohm_m2": 24.8, "spin_polarisation_of_current_percent": 3}, "structure": {"cell": {"a": 8.04, "b": 11.873, "c": 4.055}, "sites": [["Co", "2a", 0, 0, 0], ["Co", "4h", 0.2406, 0, 0.5], ["Pt", "4i", 0, 0.2462, 0], ["Ga", "4j", 0, 0.1212, 0.5], ["Ga", "4j", 0, 0.3889, 0.5], ["Ga", "8p", 0.238, 0.386, 0]], "relaxed_in": "r²SCAN", "starting_structure": "a calculated one from the Alexandria database"}, "ground_state": {"method": "r²SCAN", "program": "dft", "energy_above_hull_meV_per_atom": 44, "magnetic_order": "ferrimagnetic", "kind_of_order_is_decided_in_this_method": false}, "notes_on_the_results": {"notes": ["The plasma frequency is 5.33 eV along c, 3.43 along a and 3.39 along b, with a root mean square of 4.15.", "The resistivity times λ is 11.7 × 10⁻¹⁶ Ω m² along c, 24.6 along a and 24.8 along b, with a harmonic mean of 18.0.", "The mean plasma frequency is 2.89 eV for the spin of the positive moments and 2.98 eV for the spin of the negative moments, which add in squares. In these sums the two spins have 0.12 and 0.17 states per eV and atom, with root-mean-square velocities of 6.38 and 5.40 × 10⁵ m/s. With one relaxation time, the current's spin polarisation is 3%, in favour of the spin of the negative moments.", "The remaining notes are on the crystal's structure and ground state.", "DFT often gives a metal weak moments that the real one lacks, so this one's may not be real."]}, "run_times": {"this_property": ["r²SCAN single point with band energies, 15 runs (13 atoms, 432 k-points, spin-polarised): from 30 s (bands at 74 k-points) to 63 s (bands at 616 k-points) on 16 vCPUs (AMD EPYC), summing to 13 min.", "BoltzTraP2, band interpolation and Boltzmann transport, 4 runs (13 atoms): from 10 s (15 bands, 74 irreducible k-points) to 20 s (16 bands, 1,233 irreducible k-points) on 4 vCPUs (AMD EPYC), summing to 58 s.", "BoltzTraP2, band interpolation and Boltzmann transport (13 atoms, 16 bands, 3,372 irreducible k-points): 43 s on 32 vCPUs (Intel Xeon).", "Together these used 4.0 vCPU-hours."]}}